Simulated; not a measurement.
{"formula": "Sr3ZnGe2O8", "space_group": "P-3m1", "property": "refractive index and optical absorption", "method": {"name": "r²SCAN by independent particles, moved to HSE06's gap, without excitons, local fields, phonons or spin–orbit coupling", "program": "dft", "known_error": "In our tests on 54 crystals with direct gaps over 1.2 eV, it missed the refractive index measured below the gap by 3% on average, while Abbe numbers were about a quarter too high, and absorption near the edge was often only half the measured."}, "notes": ["The remaining notes are on the crystal's structure and ground state.", "The gap in r²SCAN is typically 20 to 30% too narrow, by our tests."], "structure": {"cell": {"a": 5.578, "c": 7.065}, "sites": [["Sr", "1a", 0, 0, 0], ["Sr", "2d", "1/3", "2/3", 0.3554], ["Zn", "1b", 0, 0, 0.5], ["Ge", "2d", "1/3", "2/3", 0.7893], ["O", "2d", "1/3", "2/3", 0.0308], ["O", "6i", 0.1674, 0.8326, 0.6858]], "relaxed_in": "r²SCAN", "starting_structure": "a calculated one from the Alexandria database"}, "values": {"refractive_index_at_long_wavelengths": 1.81, "electronic_permittivity": 3.27, "refractive_index_at_589_nm": 1.83, "refractive_index_at_589_nm_by_polarisation": {"across c": 1.81, "along c": 1.87}, "birefringence_at_long_wavelengths": 0.059, "birefringence_at_589_nm": 0.061, "abbe_number": 47, "onset_of_direct_absorption_at_1_per_μm_eV": 5.37, "onset_above_band_gap_eV": 0.22, "onset_of_direct_absorption_at_10_per_μm_eV": 6.08, "direct_absorption_at_589_nm_per_μm": 0, "efficiency_of_an_ideal_solar_cell_0.5_μm_thick_by_direct_absorption_percent": 0.0}, "ground_state": {"method": "r²SCAN", "program": "dft", "energy_above_hull_meV_per_atom": 59, "magnetic_order": "none"}, "notes_on_the_results": {"notes": ["Every transition is moved up by 1.07 eV, which makes the least direct gap 5.22 eV, as in HSE06. The band gap in HSE06 is 5.15 eV, and without phonons nothing is absorbed between the two.", "The transition across r²SCAN's least direct gap, at Γ, is forbidden or nearly so: its Kane energy 2|p|²/m is under 0.01 eV. The first transition at that point whose mean Kane energy is 1 eV or more lies 0.16 eV higher.", "Some polarisation reaches 1 per μm at 5.35 eV, and at 5.82 eV all of them do, a spread of 0.47 eV. By axis, it is first reached at 5.35 eV across c and 5.82 eV along c.", "Up to 12 eV, the mean ε₂, smoothed by 0.1 eV, has peaks of 4.4 at 8.7 eV and 3.0 at 11.2 eV.", "The onsets share the error of HSE06's gap. In our tests on crystals other than halides to which it gave 4 to 6 eV, HSE06 missed 14 measured band gaps by 0.4 eV on average, nearly always too narrow, and 28 edges of absorption by as much, either way."]}, "run_times": {"this_property": ["HSE06 single point with band energies (14 atoms, 36 k-points, bands at 3 k-points): 19 s on 16 vCPUs (AMD EPYC).", "r²SCAN single point with independent-particle optics (14 atoms, 100 k-points, 116 bands, k·p interpolation between the k-points): 40 s on 4 vCPUs (AMD EPYC).", "r²SCAN single point with independent-particle optics (14 atoms, 100 k-points, 1 k-point for the optics, 40 empty bands): 12 s on 4 vCPUs (AMD EPYC).", "Together these used 8.5 vCPU-minutes."]}}